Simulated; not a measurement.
{"formula": "CaPdSn2", "space_group": "Cmcm", "property": "plasma frequency and Fermi velocity", "method": {"name": "r²SCAN", "program": "The DFT code and BoltzTraP2 26.3.1", "known_error": "In our tests on 28 metals, its plasma frequencies missed the measured ones by 13% in the median and were mostly too high, most of all in the magnets Fe and FeSn, at 1.7 and 2.6 times the measured."}, "notes": ["BoltzTraP2 interpolated the bands from 509 irreducible k-points. The sums over the Fermi surface are at 300 K, without spin–orbit coupling. The plasma frequency is Drude's, unscreened. All electrons are taken to have one mean free path λ, which isn't calculated. Correlations that make electrons heavier are left out."], "structure": {"cell": {"a": 4.442, "b": 11.258, "c": 7.437}, "sites": [["Ca", "4c", 0, 0.0695, 0.25], ["Pd", "4c", 0, 0.7971, 0.25], ["Sn", "8f", 0, 0.3582, 0.0453]], "relaxed_in": "r²SCAN", "starting_structure": "a calculated one from the Materials Project"}, "values": {"plasma_frequency_eV": 4.66, "rms_fermi_velocity_1e5_m_per_s": 7.78, "resistivity_times_mean_free_path_1e-16_ohm_m2": 18.5, "lowest_plasma_frequency_eV": 4.49, "highest_plasma_frequency_eV": 4.85, "resistivity_times_mean_free_path_along_best_axis_1e-16_ohm_m2": 16.4, "resistivity_times_mean_free_path_along_worst_axis_1e-16_ohm_m2": 19.9}, "ground_state": {"method": "r²SCAN", "program": "dft", "energy_above_hull_meV_per_atom": 0, "magnetic_order": "none"}, "notes_on_the_results": {"notes": ["The plasma frequency is 4.85 eV along c, 4.63 along b and 4.49 along a, with a root mean square of 4.66.", "The resistivity times λ is 16.4 × 10⁻¹⁶ Ω m² along c, 19.6 along b and 19.9 along a, with a harmonic mean of 18.5."]}, "run_times": {"this_property": ["r²SCAN single point with band energies (8 atoms, 240 k-points, bands at 83 k-points): 14 s on 4 vCPUs (AMD EPYC).", "r²SCAN single point with band energies, 4 runs (8 atoms, 240 k-points): from 14 s (bands at 320 k-points) to 26 s (bands at 509 k-points) on 16 vCPUs, summing to 70 s.", "BoltzTraP2, band interpolation and Boltzmann transport, 3 runs (8 atoms, 5 bands): from 8 s (201 irreducible k-points) to 11 s (509 irreducible k-points) on 4 vCPUs (AMD EPYC), summing to 28 s.", "Together these used 21 vCPU-minutes."]}}